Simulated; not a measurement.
{"formula": "SrMgAu", "space_group": "Pnma", "property": "orbital make-up of the electronic states", "method": {"name": "r²SCAN, with Löwdin's projections of the states", "program": "our DFT code", "known_error": "In our tests on 61 crystals, our DFT code and VASP agreed within 0.05 eV on a centre and 1 point on a share nine times in ten, but another choice of orbitals often changes a share by 10 to 60% of itself, and typically moves a centre by 0.1 eV, or by 0.3 for an early metal's d and 0.7 for a metal's p."}, "notes": ["Our DFT code projects the states on free atoms' orbitals, made orthogonal by Löwdin's method, and our own script averages over energy, so counts and shares are approximate.", "A shell's centre is the mean energy of the middle 80% of its filled states, over all its element's atoms, and its marks are the means around their 10% and 90% points. Its count includes its share of the bonds, so a formally empty shell has one too.", "Energies are from the Fermi level, and states are counted down to −12 eV. A shell may have gaps between its marks, so its centre is a mean and needn't be a level. Weight in a distant band can pull a mark far out, and the centre too.", "Densities of states are of both spins, and are converged to about 5%, except beside narrow peaks and in dips. Those at the Fermi level are averaged over about 0.1 eV, so beside a steep edge they take in its tail.", "The empty d shell of Sr is projected on for the shares, and not for the counts.", "The d shell of Sr is wide enough to take in part of the neighbours' states, so its weight at the Fermi level can be too high.", "These states are calculated without spin–orbit coupling, which would split Au 5d."], "caution": "Some of these results are doubtful; see the notes after them.", "structure": {"cell": {"a": 7.726, "b": 4.573, "c": 8.926}, "sites": [["Sr", "4c", 0.0345, 0.25, 0.1768], ["Mg", "4c", 0.1347, 0.25, 0.559], ["Au", "4c", 0.2753, 0.25, 0.8788]], "relaxed_in": "r²SCAN", "starting_structure": "a calculated one from the Materials Cloud three-dimensional crystals database, as copied in the data set Massive Atomic Diversity"}, "values": {"filled_shells": {"Au 5d": {"electrons_per_atom": 9.8, "centre_eV": -4.81, "lower_mark_eV": -5.1, "upper_mark_eV": -4.5}}, "states_at_the_fermi_level_per_eV_per_atom": 0.57, "mean_states_per_eV_per_atom_in_ranges_from_the_fermi_level": {"−1.5 to 0 eV": 0.39, "−0.3 to 0 eV": 0.62, "0 to 0.3 eV": 0.48, "0 to 1.5 eV": 0.58}, "shares_at_the_fermi_level_percent": {"Sr 4d": 44, "Au 5d": 3, "the rest": 53}, "states_at_the_fermi_level_per_eV_per_atom_of_its_element": {"Sr 4d": 0.76, "Au 5d": 0.046}}, "ground_state": {"method": "r²SCAN", "program": "our DFT code", "energy_above_hull_meV_per_atom": 0, "magnetic_order": "none"}, "notes_on_the_results": {"notes": ["Within 1.5 eV of the Fermi level the density of states, per eV and atom and averaged over about 0.1 eV, is highest (0.89) at +0.90 eV. It stays above half of that from +0.43 to +1.38 eV. Within 1.5 eV of the Fermi level it is lowest (0.27) at −1.10 eV.", "The rest of the states lies in shells that aren't named, such as most elements' outer s, or in no orbital, as between the atoms. At the Fermi level it is so large that the named shells are a poor description. Most metals' empty p shells aren't projected on, so their neighbours' counts and shares take in part of that weight."]}, "run_times": {"this_property": ["Our DFT code, r²SCAN single point with density of states, 2 runs (12 atoms, 160 k-points, 1,008-point k-mesh for the density of states): 36 to 46 s each on 16 vCPUs.", "Of these, the runs added for the analysis of the shells used 12 vCPU-minutes.", "Of these, the runs added for the analysis of the Fermi level used 9.6 vCPU-minutes."]}}